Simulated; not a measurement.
{"film": "amorphous In–Ga–Zn oxide (In:Ga:Zn = 2:1:2)", "defect": "one added H", "series": "Added H atoms in amorphous In–Ga–Zn oxide (In:Ga:Zn = 2:1:2), from site to site", "method": "Plane-wave PAW DFT in our DFT code, at the one k-point (¼, ¼, ¼) and at the film's own fixed lattice. r²SCAN found the structures, with the middle of a smooth cutoff at 330 eV in the searches and then at 540 eV. HSE06, DD-PBE0 and HISS are single points at those structures, at 510 eV. DD-PBE0 has 1/ε∞ = 0.265 of exact exchange, by the film's calculated ε∞, and HISS is a double range-separated hybrid. An even number of electrons was relaxed without spin, and then tested for a lower magnetic state in r²SCAN, but in the hybrids only at saddles with a narrow gap. \"HSE06, relaxed\" is no single point, but has each structure converged again in HSE06. At each charge DFT relaxed starting structures about the site, and for a full shell that stayed there a learned potential proposed more. The lowest form at the site was taken, which needn't be the lowest in the cell. Where hops were searched, it then settled, step by step, into any lower minimum that it reaches with its electrons kept, either over less than 0.2 eV or, if that minimum is no hop away, by a way no higher than its lowest hop. Values are for the settled form unless they say otherwise. H was searched throughout one sphere, of radius 3.5 Å about an O, so its forms lie at different places. At +1 it's a hydroxyl. At −1 it was searched as H⁻ on metal, and separately as a hydroxyl beside two electrons that metals trap within 4.2 Å of the H, and a level takes the lower of those in each method unless it says otherwise. That second search mostly began by drawing two metals together as the O between them made way. It had no learned potential, hops or settling, so how fast its form arises is unknown, and charge 0 wasn't started from it. A formation energy has the Fermi level at the conduction edge, counts O from ½O₂ and H from ½H₂ at rest, and has Kumagai and Oba's correction for a charge's images. A level (q/q′) is the Fermi level at which those charges tie. Levels are counted from the same method's conduction edge in the perfect cell, with its atoms at rest, so a negative one is in the gap and a positive one in the band. That edge is at Γ, from a 2×2×2 mesh. Electrons that spread over more than a quarter of the atoms are the band's, and give no value. Atoms' shares and charges, lengths and harmonic wavenumbers are r²SCAN's. A free energy adds the ideal gas and three modes for each atom that comes or goes, and no other change in the film's vibrations or edges. To see whether the glass itself had relaxed, each full shell's form was undone, with any missing O put back in the best of up to 25 holes. A form one hop away wasn't, and may include such a gain. It's the end of one of the lowest few hops, and others may end lower. In, Ga and Zn count as bonded to O within 2.65, 2.35 and 2.5 Å, and to H within 2.45, 2.2 and 2.25. A bond to O is broken or made if it passes that by 0.15 Å on both sides. Coordinates are in Å from the O, the vacant site, the H or the middle of two H.", "film's_making": "The film is modelled by 7 cubic, periodic and stoichiometric cells of 161 atoms, with no surface and no hydrogen of their own. A learned potential cooled each from a melt, at 10 K/ps from 1,900 to 700 K, at no pressure. 1 more of this film's cells was dropped for beginning to crystallise. r²SCAN relaxed the cells to zero pressure, though a cube keeps a shear stress of about 1 GPa, and aged them: it put a vacancy (neutral, and +2) or a proton at each O, or a hydride beside each metal atom, relaxed, undid that and relaxed again, and kept any form that was over 0.04 eV lower with no O–O or metal–metal bond. A wider search can still find lower ones. A sputtered or ALD film isn't made so, and its structure may differ.", "known_errors": "At 34 sites r²SCAN's search was repeated with twice the effort and another seed. Of their 60 forms, 49 kept their energy within 0.05 eV. Seven came out lower, by up to 0.4 eV (about 30% of r²SCAN's gap), and four higher, by up to 0.75. Forms in five compositions were relaxed again in cells eight times as large, in r²SCAN at the lower cutoff and with no new search. Some bare vacancies then gave their electrons to the band, and fell by 0.4 to 1.5 eV (30% of r²SCAN's gap or more), so the small cell can hold forms that a film wouldn't. They were all three neutral ones whose filled level lay within 0.3 eV of the conduction edge, three of 13 from there to 0.7, and seven of nine at +1 within 0.6, but none of 13 deeper forms. With electrons kept at the defect, 39 levels moved by 0.05 eV (root mean square; 4% of that gap), and 81 formation energies by 0.06, but 20 others, in which more than five atoms move over 0.5 Å, by 0.18 (15%). At the same structures, 16 r²SCAN levels differed in VASP by 0.04 eV, and 40 formation energies by 0.07 (root mean squares; 3 and 5% of the gap). From each method's conduction edge, 29 levels lay on average 0.57 eV higher in r²SCAN than in the RPA with G₀W₀'s edge, and 0.40 higher in HSE06 (19 and 14% of G₀W₀'s gap). DD-PBE0's and HISS's differed from the RPA's by 2 and 5% of it (root mean squares), though their gaps are 17% wider. Those tests were made before the hydroxyl was searched at −1. With about twice the starts its energy stayed within 0.05 eV at 17 of 24 sites, fell at six, by up to 0.3 eV (about 25% of r²SCAN's gap), and rose at one, by 0.4. A site then also starts from the whole cell's other minima, which lowered about one in eight, by a median of 0.3 eV and up to 1.2. Others may be missed by as much. In cells eight times as large, 20 forms with two electrons trapped beside one H were relaxed again too. Five of the nine whose filled level lay over r²SCAN's conduction edge or within 0.3 eV of it gave them to the band, but none of 11 deeper ones. With their electrons kept, their levels moved by 0.05 eV (root mean square; 3% of r²SCAN's gap). With the hydroxyl, 13 r²SCAN levels differed in VASP by 0.02 eV (2% of the gap), and 11 lay on average 0.57 eV over the RPA's, HSE06's 0.36 over, DD-PBE0's 0.04 under and HISS's 0.06 over (19, 12, 1 and 2% of G₀W₀'s gap). The correction for images puts its whole charge at the H, which by a model of two point charges lowers its level by about 0.02 eV.", "lab_check": "We found no measured thermodynamic level or formation energy of this defect in an amorphous film, so those and their trends with composition are unchecked. r²SCAN and HSE06 make H a shallow donor in crystalline ZnO, In₂O₃ and β-Ga₂O₃, as H or muonium is observed to be, while DD-PBE0 and HISS put its (+1/−1) level 0.3 eV under β-Ga₂O₃'s conduction edge. In dense amorphous InGaZnO₄ each method makes the lowest H⁺ stabler than the lowest H⁻ up to the conduction edge, in all eight cells, and in HSE06 no neutral atom was stable at any of 58 sites, as measured carriers and muons imply. A hydroxyl beside two trapped electrons, which was searched after that check, is stabler than the cell's lowest H⁺ at the edge in one of them in DD-PBE0 and HISS, and in none in r²SCAN or HSE06. With no bar set, H⁻'s filled level there (at the 50 or so sites where it stood out from the valence band) was on average 27% shallower in HSE06 than a measured state that grows with H but may be OH's, and 3 to 6% deeper in HISS and DD-PBE0. Five of hydrogen's harmonic wavenumbers in crystalline ZnO and In₂O₃ were 5.3% from measured ones in r²SCAN (root mean square, with the stretches' anharmonicity taken out), which just misses our bar of 5%. HSE06's gap of amorphous InGaZnO₄ is 21% under measured ones, and DD-PBE0's and HISS's are 8 to 9% over.", "cell": {"atoms": "In28 Ga14 Zn28 O91", "side_Å": 12.71, "film's_density_g/cm³": 6.03}, "site": "cell 2, site 97, an O that was chosen at random, apart from its cell's others", "cell's_gap_eV": {"r²SCAN": 1.16, "HSE06": 2.25, "DD-PBE0": 3.09, "HISS": 3.15, "HSE06, relaxed": 2.33}, "calculated_static_permittivity_in_the_correction": 13.2, "charges": [{"charge": "+1", "starting_structures": "57, of which 11 went to another place or bonding", "hydrogen_is": "a hydroxyl", "hydrogen": [{"nearest_O_Å": 0.985, "next_O_Å": 1.74, "between_those_O_Å": 2.7, "nearest_O's_metals": "In at 2.08 Å (4 O), In at 2.15 Å (6 O)", "Bader_charge_e": 0.61}], "from_the_chosen_site_Å": 2.06, "film's_change": {"furthest_move": "O by 0.64 Å", "move_over_0.5_Å": "1 O, 1 In and 1 Zn", "bonds_broken": "1 In–O, 2 Ga–O and 1 Zn–O", "bonds_made": "1 In–O"}, "atoms_within_3.5_Å_xyz": "H 0.00 0.00 0.00; O -0.54 -0.69 -0.45; O 0.90 1.45 0.35; Ga 2.25 0.31 0.86; In -1.01 0.33 -2.20; O 1.76 -1.48 0.99; In 0.40 -2.62 -0.26; Zn -0.39 2.26 1.61; Zn -2.94 0.25 0.65; O -1.91 1.14 2.17; O -0.72 2.33 -1.99; O -2.83 0.88 -1.22; O 1.03 0.22 3.23; In 0.79 3.24 -0.80", "H's_wavenumbers_cm⁻¹": [3321, 1098, 833], "formation_energy_eV": {"r²SCAN": -1.44, "HSE06": -1.36, "DD-PBE0": -1.02, "HISS": -1.22, "HSE06, relaxed": -1.32}, "of_which_the_images'_correction_in_r²SCAN_eV": 0.11, "to_add_for_a_free_energy_eV": {"for its H, against 0.05 bar of H₂": {"100 °C": 0.44}}}, {"charge": "0", "searched_without": "any start from the hydroxyl beside trapped electrons, which with one electron may be a form too, and the lowest", "starting_structures": "2, of which 1 trapped their charge elsewhere in the film and 1 gave electrons to the conduction band", "no_form": "r²SCAN found none here, and the hybrids weren't tried."}, {"charge": "−1", "searched_as": "H⁻ on metal", "starting_structures": "45, of which 14 gave electrons to the conduction band and 4 went to another place or bonding", "hydrogen_is": "H on metal", "hydrogen": [{"nearest_O_Å": 2.429, "its_metals": "In at 1.81 Å (5 O), In at 2.00 Å (5 O)", "Bader_charge_e": -0.43}], "from_the_chosen_site_Å": 2.48, "film's_change": {"furthest_move": "O by 0.29 Å"}, "atoms_within_3.5_Å_xyz": "H 0.00 0.00 0.00; In 1.30 0.65 -1.07; In -0.69 1.58 1.02; O 0.46 -2.15 1.02; O 1.05 2.40 0.16; O -2.16 -1.46 -0.62; O -1.61 2.01 -0.81; O 0.52 0.41 2.65; O -0.36 0.22 -2.70; O -2.25 0.33 1.71; O 2.82 -0.46 0.31; Ga -1.09 -2.75 0.07; In -2.36 0.29 -1.76; O 2.01 -1.06 -2.19; Zn 2.34 -0.43 2.15; In 2.17 -2.38 -0.56; O 0.23 -2.87 -1.59; In -1.07 -1.01 2.96", "H's_wavenumbers_cm⁻¹": [1513, 1094, 745], "highest_filled_Kohn–Sham_level_with_over_8%_on_H,_where_near_or_over_the_valence_edge_eV": {"r²SCAN": -1.16, "HSE06": -1.92, "DD-PBE0": -2.75, "HISS": -2.78, "HSE06, relaxed": -1.95}, "formation_energy_eV": {"r²SCAN": 0.85, "HSE06": 0.71, "DD-PBE0": 0.34, "HISS": 0.31, "HSE06, relaxed": 0.68}, "of_which_the_images'_correction_in_r²SCAN_eV": 0.12, "to_add_for_a_free_energy_eV": {"for its H, against 0.05 bar of H₂": {"100 °C": 0.32, "250 °C": 0.45}}}, {"charge": "−1", "searched_as": "a hydroxyl beside two trapped electrons", "starting_structures": "101, of which 58 gave electrons to the conduction band, 2 went to another place or bonding and 2 trapped their charge elsewhere in the film", "hydrogen_is": "a hydroxyl", "hydrogen": [{"nearest_O_Å": 0.983, "next_O_Å": 1.97, "between_those_O_Å": 2.8, "nearest_O's_metals": "Ga at 2.00 Å (5 O), In at 2.22 Å (6 O), In at 2.26 Å (5 O)", "Bader_charge_e": 0.6}], "trapped_electrons": {"of_the_highest_filled_level": "In with 5 O has 20% (and gains 0.58 e), In with 5 O has 13% (and gains 0.34 e)", "closest_of_those_metals": "In–In at 2.81 Å, against 3.32 in the perfect film"}, "from_the_chosen_site_Å": 3.24, "film's_change": {"furthest_move": "O by 0.93 Å", "move_over_0.5_Å": "1 O and 1 Zn", "bonds_broken": "1 Zn–O", "bonds_made": "1 Zn–O"}, "atoms_within_3.5_Å_xyz": "H 0.00 0.00 0.00; O 0.91 0.12 -0.36; O -1.54 -1.22 -0.16; O -1.12 1.66 -0.67; Ga 0.42 1.56 -1.66; In 0.55 -1.69 -1.59; O 0.70 -1.46 2.03; Zn -2.58 0.29 0.58; In 2.33 -0.28 1.34; Zn -0.56 -2.53 0.99; In -0.18 2.65 1.19; O 0.02 -0.03 -2.96; O 1.15 1.23 2.43; O -1.64 1.34 2.13; O 0.76 -3.24 -0.24; In -0.43 -0.11 3.35; O 1.03 3.20 -0.47", "H's_wavenumbers_cm⁻¹": [3422, 986, 938], "trapped_electrons'_Kohn–Sham_level_eV": {"r²SCAN": 0.15, "HSE06": -0.31, "DD-PBE0": -1.03, "HISS": -0.69, "HSE06, relaxed": -0.53}, "formation_energy_eV": {"r²SCAN": 0.83, "HSE06": 0.72, "DD-PBE0": 0.39, "HISS": 0.65, "HSE06, relaxed": 0.66}, "of_which_the_images'_correction_in_r²SCAN_eV": 0.07, "to_add_for_a_free_energy_eV": {"for its H, against 0.05 bar of H₂": {"100 °C": 0.45}}, "relaxed_at_+1,_in_r²SCAN_at_the_lower_cutoff": {"over_the_form_given_at_+1_eV": 0.87, "film's_furthest_atom_from_its_first_place_Å": 0.44}}], "level_(+1/−1)_from_the_conduction_edge_eV": {"r²SCAN": 1.14, "HSE06": 1.03, "DD-PBE0": 0.68, "HISS": 0.76, "HSE06, relaxed": 0.99}, "that_level_with_each_form_at_−1_eV": {"searched as H⁻ on metal": {"r²SCAN": 1.15, "HSE06": 1.03, "DD-PBE0": 0.68, "HISS": 0.76, "HSE06, relaxed": 1.0}, "searched as a hydroxyl beside two trapped electrons": {"r²SCAN": 1.14, "HSE06": 1.04, "DD-PBE0": 0.71, "HISS": 0.93, "HSE06, relaxed": 0.99}}, "stable_charge_at_the_conduction_edge,_before_any_hop": {"r²SCAN": "+1", "HSE06": "+1", "DD-PBE0": "+1", "HISS": "+1", "HSE06, relaxed": "+1"}, "those_methods_agree_on_it": true, "notes": ["In the second form at −1, in r²SCAN, the highest filled level lies over the conduction edge or within 0.3 eV of it, so in a larger cell the band may take its electrons."], "note_on_the_runs": "A run of rough relaxations has up to four, with the time of all and the steps of the longest.", "run_times": ["rough r²SCAN relaxations of a search, in our DFT code, 33 runs (161 to 162 atoms): 52 to 617 s each on 8 vCPUs (AMD EPYC, Intel Xeon).", "relaxations with a learned potential, and not DFT, 2 runs (162 atoms): 8 to 9 s each on one shared H100.", "r²SCAN relaxation and single point, in our DFT code, 3 runs (162 atoms): 147 to 366 s each on 8 vCPUs (AMD EPYC, Intel Xeon).", "single points in HSE06, DD-PBE0, HISS, with the search for lower states, in our DFT code, 3 runs (161 to 162 atoms): 35 to 37 s each on one H200.", "HSE06 relaxation and single point, in our DFT code, 3 runs (161 to 162 atoms): 19 to 22 s each on one H200.", "r²SCAN force constants by finite differences, in our DFT code, 3 runs (162 atoms): 170 to 403 s each on 8 vCPUs (AMD EPYC).", "the molecule H₂ in each method, in our DFT code (2 atoms): 104 s on one H200.", "rough r²SCAN relaxations of a search, in our DFT code, 28 runs (161 to 162 atoms): 102 to 2,723 s each on 4 vCPUs (AMD EPYC, Intel Xeon).", "single points in HSE06, DD-PBE0, HISS, with the search for lower states, in our DFT code (162 atoms): 50 s on one H100.", "HSE06 relaxation and single point, in our DFT code (162 atoms): 33 s on one H100.", "r²SCAN relaxation and single point, in our DFT code (161 atoms): 11 s on one H200.", "single points in r²SCAN, HSE06, DD-PBE0, HISS, with the search for lower states, in our DFT code (161 atoms): 107 s on one H200.", "single points in HSE06, with the search for lower states, in our DFT code (161 atoms): 33 s on one H200."]}